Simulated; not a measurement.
{"formula": "CaN2F2", "space_group": "C2/m", "property": "phonon spectrum", "method": {"name": "harmonic phonons by finite displacements in r²SCAN+rVV10", "program": "Our DFT code for the forces and phonopy 4.13 for the interpolation, with our own scripts for the force constants and sums", "known_error": "In our tests of r²SCAN, 11 of 136 crystals with a measured structure had an imaginary mode, and in 7 crystals whose lowest mode was at 20i to 73i cm⁻¹, VASP's lay within 9 cm⁻¹ of it."}, "notes": ["The force constants are from frozen waves at 14 distinct wavevectors, on a superlattice that is at least 14 Å across.", "The LO–TO splitting is from Born charges and ε∞ found by perturbation theory in our DFT code with r²SCAN.", "The zone's boundary is listed only where a wave doubles the cell.", "The dispersion's lines are in the reciprocal axes of the conventional cell, and run from Γ up to the wave that doubles the primitive cell. A point with * is interpolated, which is least sure for the lowest branches, and can make a real mode imaginary. At ζ = 0 the longitudinal modes have their shift for that direction.", "A negative frequency is an imaginary one.", "Wavevectors q are in the reciprocal axes of the conventional cell.", "The remaining notes are on the crystal's structure and ground state.", "The gap in r²SCAN+rVV10 is typically 20 to 30% too narrow, by our tests."], "caution": "Some of these results are doubtful; see the notes after them.", "values": {"has_imaginary_modes": true, "most_imaginary_frequency_cm-1": -27, "most_imaginary_at": "q = (1, 0, 1/2)", "highest_frequency_cm-1": 2408, "optical_frequencies_at_gamma_cm-1": [47, 62, 80, 86, 94, 302, 302, 305, 315, 315, 325, 2406], "frequencies_at_zone_boundary_cm-1": {"q = (1, 0, 1/2)": [-27, 64, 68, 82, 102, 111, 160, 224, 231, 256, 303, 334, 366, 370, 2408], "q = (0, 0, 1/2)": [-11, 22, 40, 40, 53, 72, 86, 96, 302, 302, 305, 315, 315, 400, 2406], "q = (1/2, 1/2, 1/2)": [39, 64, 67, 83, 86, 106, 157, 225, 234, 256, 301, 334, 368, 370, 2406], "q = (1, 0, 0)": [57, 67, 69, 71, 81, 112, 158, 224, 231, 257, 301, 334, 368, 370, 2407], "q = (1/2, 1/2, 0)": [60, 62, 72, 72, 89, 104, 158, 226, 230, 256, 302, 334, 366, 373, 2406]}, "dispersion_cm-1": {"(ζ, 0, 0)": {"ζ = 0": [0, 0, 0, 47, 62, 80, 86, 94, 302, 303, 305, 315, 325, 443, 2406], "ζ = 1/4*": [17, 35, 48, 66, 79, 83, 89, 104, 291, 298, 303, 316, 324, 443, 2406], "ζ = 1/2": [37, 56, 58, 73, 75, 98, 116, 167, 279, 284, 294, 307, 328, 437, 2407], "ζ = 3/4*": [55, 62, 66, 70, 80, 107, 145, 209, 251, 266, 300, 324, 331, 412, 2407], "ζ = 1": [57, 67, 69, 71, 81, 112, 158, 224, 231, 257, 301, 334, 368, 370, 2407]}, "(0, ζ, 0)": {"ζ = 0": [0, 0, 0, 47, 62, 80, 86, 94, 302, 303, 305, 315, 325, 447, 2406], "ζ = 1/12*": [-3, 24, 42, 51, 71, 80, 87, 93, 298, 302, 304, 317, 323, 447, 2406], "ζ = 1/4*": [24, 48, 67, 68, 89, 91, 110, 145, 282, 293, 295, 304, 332, 441, 2406], "ζ = 1/2": [40, 68, 68, 80, 92, 98, 201, 210, 234, 276, 284, 329, 341, 391, 2406], "ζ = 3/4*": [12, 62, 66, 93, 100, 105, 215, 216, 236, 262, 285, 341, 349, 363, 2407], "ζ = 1": [57, 67, 69, 71, 81, 112, 158, 224, 231, 257, 301, 334, 368, 370, 2407]}, "(0, 0, ζ)": {"ζ = 0": [0, 0, 0, 47, 62, 80, 86, 94, 302, 303, 305, 315, 315, 400, 2406], "ζ = 1/8*": [-5, 8, 14, 46, 60, 81, 84, 94, 302, 302, 305, 315, 315, 400, 2406], "ζ = 1/4*": [-8, 15, 26, 44, 57, 80, 83, 95, 302, 302, 305, 315, 315, 400, 2406], "ζ = 3/8*": [-11, 20, 36, 42, 54, 75, 85, 95, 302, 302, 305, 315, 315, 400, 2406], "ζ = 1/2": [-11, 22, 40, 40, 53, 72, 86, 96, 302, 302, 305, 315, 315, 400, 2406]}}, "density_of_states": {"bin_width_cm-1": 200, "percent_of_modes": [48, 41, 4, 0, 0, 0, 0, 0, 0, 0, 0, 0, 7], "percent_imaginary": 0.5}, "mean_frequency_cm-1": null, "zero_point_energy_meV_per_atom": null, "vibrational_entropy_J_per_K_mol_atoms": null, "isochoric_heat_capacity_J_per_K_mol_atoms": null}, "structure": {"cell": {"a": 6.192, "b": 3.591, "c": 7.591, "beta": 99.43}, "sites": [["Ca", "2a", 0, 0, 0], ["N", "4i", 0.4417, 0, 0.4375], ["F", "4i", 0.3088, 0, 0.8754]], "relaxed_in": "r²SCAN+rVV10", "starting_structure": "a calculated one from the Alexandria database"}, "ground_state": {"method": "r²SCAN+rVV10", "program": "our DFT code", "energy_above_hull_meV_per_atom": 123, "magnetic_order": "none"}, "repeats": [{"of": "harmonic phonons", "report": ["Where the record gives no value, any figure that this repeat has for it isn't a value either.", "VASP repeated the harmonic phonons with r²SCAN+rVV10, on our DFT code's structure, at all its wavevectors. The Born charges and ε∞ are our DFT code's.", "Stability of the harmonic phonons in r²SCAN+rVV10: there are imaginary modes at 14 of the 14 wavevectors that were calculated. The lowest mode is 143i cm⁻¹ at q = (1/2, 0, −1/2). It has 98% of its kinetic energy on N. N moves furthest. So the crystal would distort at 0 K, unless zero-point motion prevents it. Heat can make such a structure stable, which harmonic phonons can't show. Here q is in the reciprocal axes of the conventional cell.", "At Γ the optical modes are at 125i, 114i, 47, 62, 85, 301, 302, 305, 313, 313, 325 and 2505 cm⁻¹. That is without the field of a longitudinal wave, which raises no mode above the highest. The whole spectrum's top is 2507 cm⁻¹.", "On the zone's boundary, where a wave doubles the cell, the lowest mode at each point is 138i cm⁻¹ at q = (1, 0, 1/2), 136i cm⁻¹ at q = (1/2, 1/2, 1/2), 132i cm⁻¹ at q = (0, 0, 1/2), 130i cm⁻¹ at q = (1, 0, 0) and 130i cm⁻¹ at q = (1/2, 1/2, 0).", "The following don't count as values, since they need every mode to be real. With every imaginary mode, which is 13.3% of all, taken as a real one of the same size, the sums over the zone give a mean frequency of 351 cm⁻¹, a zero-point energy of 65.3 meV per atom, and at 298 K an entropy of 30.2 and a heat capacity of 21.2 J/(K·mol of atoms). The lowest gap in the spectrum runs from 446 to 2504 cm⁻¹.", "For this check both codes moved the atoms by about 0.025 Å, and not the first run's 0.003, so our test by energy that the electrons kept their state is looser. VASP's energy at rest isn't tested, since the codes' energies can't be compared.", "VASP repeated the forces on our DFT code's structure. VASP finds a mode of 143i cm⁻¹ at q = (1/2, 0, −1/2), so it gives no value that needs every mode to be real."], "run_times": {"this_calculation": ["Our DFT code, r²SCAN+rVV10 single point, 48 runs: from 6 s (5 atoms, 128 k-points) to 19 s (10 atoms, 64 k-points) on 4 vCPUs (Intel Xeon), summing to 12 min.", "Our DFT code, r²SCAN+rVV10 single point, 50 runs (20 atoms, 32 k-points): 5 to 13 s each on 16 vCPUs (Intel Xeon), summing to 7.2 min.", "phonopy, phonon spectrum and thermal properties from given force constants (5 atoms): 2 s on 4 vCPUs (Intel Xeon)."]}}], "notes_on_the_results": {"notes": ["There are imaginary modes at 3 of the 14 wavevectors that were calculated. The lowest calculated mode is 27i cm⁻¹ at q = (1, 0, 1/2). It has 51% of its kinetic energy on N, 34% on Ca and 14% on F. N moves furthest. So the crystal would distort at 0 K, unless zero-point motion prevents it. Heat can make such a structure stable, which harmonic phonons can't show.", "The optical frequencies at Γ are without the shift of the longitudinal modes, which takes none above the highest.", "The sums over the modes don't count as values, since they need every mode to be real. With every imaginary mode, which is 0.5% of all, taken as a real one of the same size, the sums over the zone give a mean frequency of 337 cm⁻¹, a zero-point energy of 62.7 meV per atom, and at 298 K an entropy of 32.8 and a heat capacity of 21.2 J/(K·mol of atoms). The lowest gap in the spectrum runs from 447 to 2406 cm⁻¹."]}, "run_times": {"this_property": ["Our DFT code, r²SCAN+rVV10 single point, 49 runs: from 7 s (5 atoms, 128 k-points) to 22 s (10 atoms, 64 k-points) on 4 vCPUs (Intel Xeon), summing to 12 min.", "Our DFT code, r²SCAN+rVV10 single point, 50 runs (20 atoms, 32 k-points): 5 to 14 s each on 16 vCPUs (Intel Xeon), summing to 6.9 min.", "Our DFT code, r²SCAN DFPT permittivity and Born charges with their ground state (5 atoms, 128 k-points, further k-points of its own for the field's response): 12 s on 4 vCPUs (Intel Xeon).", "phonopy, phonon spectrum and thermal properties from given force constants (5 atoms): 2 s on 4 vCPUs (Intel Xeon).", "phonopy, phonon density of states from given force constants (5 atoms): 2 s on 4 vCPUs (Intel Xeon).", "phonopy, phonon dispersion from given force constants (5 atoms): 1 s on 4 vCPUs (Intel Xeon).", "Together these used 2.6 vCPU-hours."]}}